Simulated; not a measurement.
{"subject": "Diffusion of one Cu adatom on Rh(110)", "series": ["Adatoms on Rh(110), in which the adatom changes", "Cu adatoms on metals' fcc (110) faces, in which the substrate's metal changes"], "substrate": "The cell has Rh₈₄ and one adatom, in 10.69 × 11.34 Å at 90°, and is 23.5 Å high. It was cut from the fcc crystal (a = 3.780 Å in PBEsol), with close-packed rows along x, and its lowest 36 atoms are held. The clean slab was relaxed in each semilocal method, also from one random shake, which found nothing lower by over 0.02 eV. No other reconstruction was tried, whatever the real face does.", "method": {"PBEsol": "Plane-wave PAW in the DFT code, with a cutoff of 420 eV (the middle of a smooth one), 3 × 3 k-points centred on Γ, Gaussian smearing of 0.15 eV extrapolated to zero, and a dipole correction. Sites and saddles were run without spin, unless a test of each found a lower magnetic state. Each site and saddle is converged to 0.03 eV/Å on DFT's own forces, and each saddle's DFT curvature along its path is negative or nearly zero, unless a doubt says otherwise. Forces had an SCF tolerance of 1e-6 eV an atom, which is looser than the default. Each energy had the default, and the program's search for lower electronic states. In a magnetic slab that search keeps the order of the slab's moments.", "r²SCAN+rVV10": "Converged in the same way at its own lattice constant (+0.2%), with a cutoff of 450 eV. Its points began at PBEsol's, and it had no search of its own for other sites or paths.", "RPBE": "Converged in the same way at its own lattice constant (+1.9%), with a cutoff of 420 eV. Its points began at PBEsol's, and it had no search of its own for other sites or paths.", "search": "The learned potential PET-MAD-S v1.6.0, corrected to this case's 19 PBEsol points, proposed the structures. From 7 unlike places it found 1 site and traced 2 paths between sites, and 2 exchanges with one surface atom, of which DFT followed the lowest if it came within about 0.6 eV of the hops. Every energy here is DFT's, but which sites a saddle joins, and the stability of each point in other directions, rest on that corrected potential.", "left_out": "The energies have no zero-point or thermal part, and no spin–orbit coupling. The cell is neutral, and the surface has no defects but those named."}, "known_errors": ["Against 87 measured barriers on flat faces, mostly of metals, r²SCAN+rVV10's median error is 26% (0.08 eV), more often too high than too low, which misses our mark of 20%. Between cases that share an adatom or a substrate and differ by over 0.1 eV, it has the right order in 169 of 186 pairs, with a mean error of 47% of the mean difference. The measurements have errors too, and those of different laboratories sometimes differ severalfold. On the 67 that all three have, the median errors are 25% in r²SCAN+rVV10, 26% in PBEsol and 19% in RPBE.", "Against 26 measured adsorption energies of metal atoms, nearly all on metals, r²SCAN+rVV10's median error is 26% (0.53 eV; always guessing the measured median gives 15%), and it binds too strongly in 21. That misses our mark of 10%.", "A harder search from other starts, begun on another potential, was made for 24 random cases of this sort. It changed none of 31 barriers by over 0.03 eV, and 2 more had a value in only one of the searches. Rearranged structures are only met by chance, and it met one over 0.1 eV below the usual search's lowest in 1 of those cases. In one its lowest site was 1.6 eV (20%) higher.", "In 15 random cases on flat metals, two more layers with a finer k-mesh and more vacuum changed barriers by a mean of 0.01 eV (2% of their mean size) and at most 0.03 eV, and adsorption energies by a mean of 0.04 eV (1% or less of their mean size) and at most 0.14 eV. In 1 case the larger cell gave no barrier. In one more the two cells' lowest sites were unlike structures, 2.8 eV apart.", "In 11 random cases on flat metals, a wider cell changed barriers by a mean of 0.01 eV (3% of their mean size) and at most 0.07 eV, and adsorption energies by a mean of 0.04 eV (1% of their mean size) and at most 0.11 eV. In one more the two cells' lowest sites were unlike structures, 1.1 eV apart."], "meanings": "An adsorption energy is from the clean slab and the free atom, and is negative where the atom binds. A barrier for hopping is the highest saddle on the lowest route that was found from the adatom's lowest site to a copy of it, less that site's energy. A structure counts as rearranged, and not as a site, if an atom of the slab has left its place, or if the adatom lies over 2 Å below where it would touch the slab from above (by covalent radii). In an exchange the adatom takes a surface atom's place, and that atom becomes the adatom. Its barrier also counts from the lowest site.", "doubts": ["Some of these results are doubtful; see the notes after them."], "energies_eV": {"barrier for hopping, in the easiest direction": {"PBEsol": 0.536, "r²SCAN+rVV10": 0.492, "RPBE": 0.451}, "barrier for hopping, in any other direction": {"PBEsol": 1.309, "r²SCAN+rVV10": 1.261, "RPBE": 1.01}, "barrier for exchange with a surface atom": {"PBEsol": 1.079, "r²SCAN+rVV10": 0.877, "RPBE": 0.911}, "adsorption energy": {"PBEsol": -4.124, "r²SCAN+rVV10": -4.076, "RPBE": -3.125}}, "agreement_between_methods": ["The barrier for hopping spans 0.085 eV among these 3 methods, or 17% of their mean size.", "The adsorption energy spans 0.999 eV among these 3 methods, or 26% of their mean size.", "Of the easiest hop and exchange, the easiest hop is lower in PBEsol, r²SCAN+rVV10 and RPBE.", "They agree on the sign of each energy that more than one of them gives."], "rates_per_second": {"about": "At 25, 100, 250 and 400 °C, for crossing one copy of that saddle from the site that its barrier counts from, by transition-state theory with no tunnelling or recrossing. Every method takes PBEsol's prefactors, which treat the adatom alone, on a held slab, as a quantum harmonic oscillator. The prefactors haven't been checked against measurements, and an error of 0.1 eV in a barrier changes a rate 49-fold at 25 °C and 5.6-fold at 400 °C.", "hopping, in the easiest direction": {"prefactor": "2.6e12, 2.6e12, 2.6e12, 2.6e12 (from vibrations of 2.8, 4.5 and 5.7 THz at the site, and 4.7 and 6.0 THz across the saddle)", "PBEsol": "2.2e3, 1.5e5, 1.8e7, 2.5e8", "r²SCAN+rVV10": "1.2e4, 5.8e5, 4.7e7, 5.3e8", "RPBE": "6.1e4, 2.1e6, 1.2e8, 1.1e9", "fastest_over_slowest": "27, 14, 6.6, 4.3"}, "hopping, in any other direction": {"prefactor": "3.6e12, 3.6e12, 3.6e12, 3.6e12 (from vibrations of 2.8, 4.5 and 5.7 THz at the site, and 3.5 and 5.7 THz across the saddle)", "PBEsol": "2.7e-10, 7.5e-6, 8.8e-1, 5.6e2", "r²SCAN+rVV10": "1.7e-9, 3.3e-5, 2.5e0, 1.3e3", "RPBE": "3.1e-5, 8.2e-2, 6.7e2, 9.8e4", "fastest_over_slowest": "1.1e5, 1.1e4, 7.6e2, 1.7e2"}, "exchange with a surface atom": {"prefactor": "2.6e12, 2.6e12, 2.6e12, 2.6e12 (assumed to be that for hopping in the easiest direction, so these rates may be tenfold off or more)", "PBEsol": "1.5e-6, 6.8e-3, 1.0e2, 2.1e4", "r²SCAN+rVV10": "3.8e-3, 3.7e0, 9.1e3, 6.9e5", "RPBE": "1.0e-3, 1.3e0, 4.3e3, 3.9e5", "fastest_over_slowest": "2.6e3, 5.3e2, 88, 33"}}, "routes_in_PBEsol": {"barrier for hopping, in the easiest direction": "The route runs along the close-packed rows. On the corrected potential the route has 1 move, of 2.7 Å, and advances by (2.7, 0.0) Å.", "barrier for hopping, in any other direction": "The route runs across the close-packed rows. On the corrected potential the route has 1 move, of 3.8 Å, and advances by (0.0, 3.8) Å.", "barrier for exchange with a surface atom": "On the corrected potential the Rh atom that is pushed out ends 4.7 Å from where the adatom was, across the close-packed rows."}, "sites_and_saddles_in_PBEsol": {"lowest site": {"place": "a hollow of the trough", "nearest_neighbours_A": "1 Rh at 2.45, 4 Rh at 2.58", "height_over_the_clean_slab's_outermost_atom_A": 1.17, "most_displaced_atom_of_the_slab": "Rh, by 0.09 Å", "adatom's_Bader_charge_e": 0.11, "adatom's_Hirshfeld_moment_muB": 0.0, "change_in_the_work_function_eV": -0.02, "atoms_around_the_adatom_A": "Cu 0.00 0.00 0.00; Rh 0.00 0.00 -2.45; Rh 1.34 -1.88 -1.14; Rh -1.34 -1.88 -1.14; Rh 1.34 1.88 -1.14; Rh -1.34 1.88 -1.14; Rh -2.68 0.00 -2.36; Rh 2.68 0.00 -2.36"}, "saddle of the hop in the easiest direction": {"energy_over_the_lowest_site_eV": 0.536, "place": "a long bridge, in the trough", "nearest_neighbours_A": "2 Rh at 2.38, 2 Rh at 2.70", "height_over_the_clean_slab's_outermost_atom_A": 1.21, "most_displaced_atom_of_the_slab": "Rh, by 0.15 Å", "adatom's_Bader_charge_e": 0.14, "adatom's_Hirshfeld_moment_muB": 0.0, "change_in_the_work_function_eV": -0.05, "adatom's_rough_share_of_the_motion_along_the_path": 0.97, "atoms_around_the_adatom_A": "Cu 0.00 0.00 0.00; Rh 0.00 -2.04 -1.21; Rh 0.00 2.04 -1.21; Rh -1.32 0.00 -2.36; Rh 1.32 0.00 -2.36; Rh -2.67 -1.91 -1.19; Rh -2.67 1.91 -1.19; Rh 2.67 -1.91 -1.19; Rh 2.67 1.91 -1.19"}, "saddle of the hop in another direction": {"energy_over_the_lowest_site_eV": 1.309, "place": "a short bridge, on a row", "nearest_neighbours_A": "2 Rh at 2.39", "height_over_the_clean_slab's_outermost_atom_A": 1.97, "most_displaced_atom_of_the_slab": "Rh, by 0.07 Å", "adatom's_Bader_charge_e": 0.11, "adatom's_Hirshfeld_moment_muB": 0.0, "change_in_the_work_function_eV": -0.23, "adatom's_rough_share_of_the_motion_along_the_path": 0.99, "atoms_around_the_adatom_A": "Cu 0.00 0.00 0.00; Rh 1.40 0.01 -1.94; Rh -1.40 0.01 -1.94; Rh 0.00 -1.85 -3.15; Rh 0.00 1.88 -3.15; Rh 1.33 -3.76 -1.97; Rh -1.33 -3.76 -1.97; Rh 1.33 3.79 -1.96; Rh -1.33 3.79 -1.97; Rh 4.02 0.01 -1.97; Rh -4.02 0.01 -1.97"}, "saddle of the exchange": {"energy_over_the_lowest_site_eV": 1.079, "nearest_neighbours_A": "1 Rh at 2.42, 1 Rh at 2.45, 1 Rh at 2.50, 1 Rh at 2.77, 1 Rh at 2.82, 1 Rh at 2.88", "height_over_the_clean_slab's_outermost_atom_A": 0.58, "most_displaced_atom_of_the_slab": "Rh, by 1.66 Å, with its neighbours 1 Cu at 2.42, 1 Rh at 2.44, 1 Rh at 2.57, 1 Rh at 2.65, 1 Rh at 2.69 Å", "adatom's_Bader_charge_e": 0.13, "adatom's_Hirshfeld_moment_muB": 0.0, "change_in_the_work_function_eV": 0.01, "adatom's_rough_share_of_the_motion_along_the_path": 0.38, "atoms_around_the_adatom_A": "Cu 0.00 0.00 0.00; Rh 0.45 -2.36 0.25; Rh -1.29 0.92 -1.86; Rh 1.43 0.91 -1.84; Rh -2.54 -0.95 -0.56; Rh 0.08 2.76 -0.58; Rh 2.63 -1.03 -0.55; Rh 0.09 -0.97 -3.15; Rh -1.22 -2.83 -1.76; Rh 1.45 -2.90 -1.91; Rh -2.60 2.79 -0.58; Rh 2.75 2.80 -0.58; Rh -2.58 -0.98 -3.14"}, "end of the exchange": {"nearest_neighbours_A": "1 Rh at 2.60, 1 Rh at 2.61, 1 Rh at 2.62, 1 Rh at 2.63, 2 Rh at 2.64, 2 Rh at 2.70", "height_over_the_clean_slab's_outermost_atom_A": 0.03, "most_displaced_atom_of_the_slab": "Rh, by 2.67 Å, with its neighbours 2 Rh at 2.51, 1 Rh at 2.53, 1 Cu at 2.64, 1 Rh at 2.65 Å", "place": "in the place of the atom that it pushed out", "adatom's_Bader_charge_e": 0.16, "adatom's_Hirshfeld_moment_muB": 0.0, "change_in_the_work_function_eV": -0.07, "atoms_around_the_adatom_A": "Cu 0.00 0.00 0.00; Rh -1.33 -1.85 -1.25; Rh -1.31 1.89 -1.22; Rh 0.01 0.03 -2.62; Rh 1.35 1.89 -1.23; Rh 1.34 -1.86 -1.31; Rh 1.47 -1.84 1.19; Rh -2.70 0.03 -0.03; Rh 2.70 -0.02 0.00; Rh 0.01 -3.70 -0.01; Rh -2.66 0.03 -2.60; Rh 2.69 0.03 -2.62; Rh 0.02 3.80 -0.04"}}, "clean_surface": {"work_function_eV": {"PBEsol": 4.78, "r²SCAN+rVV10": 4.71, "RPBE": 4.5}, "top_layer's_d_band_centre_from_the_Fermi_level_eV": {"PBEsol": {"Rh": -1.75}}, "largest_Hirshfeld_moment_of_an_atom_muB": {"PBEsol": 0.0, "r²SCAN+rVV10": 0.97, "RPBE": 0.0}}, "free_atom": {"moment_muB": {"PBEsol": 1.0, "r²SCAN+rVV10": 1.0, "RPBE": 1.0}}, "notes_on_the_results": {"doubts": ["The clean slab is magnetic in r²SCAN+rVV10 (up to 0.97 μB on an atom), but not in PBEsol and RPBE. That magnetism may be an error of the functional, which its values then carry."]}, "run_times": ["r²SCAN+rVV10 relaxation of a bulk metal in the DFT code (1 atoms): 9 s on 8 vCPUs (AMD EPYC).", "r²SCAN+rVV10 relaxation of a clean slab (84 atoms): 2,043 s on 16 vCPUs (AMD EPYC).", "PBEsol relaxation of a bulk metal in the DFT code (1 atoms): 8 s on 8 vCPUs (AMD EPYC).", "PBEsol relaxation of a clean slab, 2 runs (84 atoms): 88 to 456 s each on 16 vCPUs (AMD EPYC).", "search for sites and paths on the learned potential PET-MAD-S v1.6.0 (85 atoms): 184 s on 8 vCPUs (AMD EPYC).", "PBEsol single points that steer the search in the DFT code, 2 runs (85 atoms): 212 to 499 s each on 16 vCPUs (Intel Xeon).", "search for sites and paths on the learned potential PET-MAD-S v1.6.0, corrected to the DFT points so far, 2 runs (85 atoms): 355 to 473 s each on 8 vCPUs (AMD EPYC).", "PBEsol points that settle a minimum, and its search for lower states, in the DFT code, 2 runs (85 atoms): 380 to 934 s each on 16 vCPUs (AMD EPYC, Intel Xeon).", "PBEsol points that settle a saddle, and its search for lower states, in the DFT code, 3 runs (85 atoms): 465 to 883 s each on 16 vCPUs (AMD EPYC 9755, AMD EPYC 9R45, Intel Xeon 6975P-C).", "PBEsol single point of a clean slab, with the search for lower states, in the DFT code (84 atoms): 378 s on 16 vCPUs (AMD EPYC).", "PBEsol states of a free atom in the DFT code (1 atoms): 11 s on 8 vCPUs (AMD EPYC).", "PBEsol single points for the adatom's vibrations in the DFT code, 3 runs (85 atoms): 181 to 401 s each on 16 vCPUs (AMD EPYC, Intel Xeon).", "r²SCAN+rVV10 single point of a clean slab, with the search for lower states, in the DFT code (84 atoms): 506 s on 16 vCPUs (AMD EPYC).", "r²SCAN+rVV10 states of a free atom in the DFT code (1 atoms): 31 s on 8 vCPUs (AMD EPYC).", "r²SCAN+rVV10 points that settle a minimum, and its search for lower states, in the DFT code (85 atoms): 618 s on 16 vCPUs (AMD EPYC).", "r²SCAN+rVV10 points that settle a saddle, and its search for lower states, in the DFT code, 3 runs (85 atoms): 1,046 to 2,838 s each on 16 vCPUs (Intel Xeon).", "RPBE relaxation of a bulk metal in the DFT code (1 atoms): 8 s on 8 vCPUs (AMD EPYC).", "RPBE relaxation of a clean slab, 2 runs (84 atoms): 84 to 387 s each on 16 vCPUs (AMD EPYC).", "RPBE single point of a clean slab, with the search for lower states, in the DFT code (84 atoms): 395 s on 16 vCPUs (AMD EPYC).", "RPBE states of a free atom in the DFT code (1 atoms): 11 s on 8 vCPUs (AMD EPYC).", "RPBE points that settle a minimum, and its search for lower states, in the DFT code (85 atoms): 936 s on 16 vCPUs (AMD EPYC 9755).", "RPBE points that settle a saddle, and its search for lower states, in the DFT code, 3 runs (85 atoms): 479 to 556 s each on 16 vCPUs (AMD EPYC, AMD EPYC 9R45)."]}